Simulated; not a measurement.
{"title": "H* + H* → H₂(g), at an adatom and the nearest rest atom (N–H and Al–H) on H-covered AlN(0001)-2×2 with N adatoms", "sort": "recombinative desorption", "process": "epitaxy on AlN from the vapour, or its doping, pretreatment or contamination", "equation": "H* + H* → H₂(g)", "surface": "H-covered AlN(0001)-2×2 with N adatoms: the face that ends in Al, with one adatom over a hollow and one rest atom in each 2×2 unit. Each dangling bond bears H. The site is an adatom and the nearest rest atom (N and Al), which each bear H. In the equation, * marks a group on the surface.", "series": [{"series": "recombinative desorption, as the crystal changes (reaction: H* + H* → H₂(g); face: (0001)-2×2 with N adatoms; cover of the other sites: H; site: an adatom and the nearest rest atom)", "what_changes": "the crystal", "here": "AlN, at an adatom and the nearest rest atom (N–H and Al–H)"}, {"series": "recombinative desorption, as the face changes (reaction: H* + H* → H₂(g); crystal: AlN; cover of the other sites: H)", "what_changes": "the face", "here": "(0001)-2×2 with N adatoms, at an adatom and the nearest rest atom (N–H and Al–H)"}, {"series": "recombinative desorption, as the reaction changes (crystal: AlN; face: (0001)-2×2 with N adatoms; cover of the other sites: H; site: an adatom and the nearest rest atom)", "what_changes": "the reaction", "here": "H* + H* → H₂(g), at an adatom and the nearest rest atom (N–H and Al–H)"}], "method": {"slab": "The slab has 8 atomic layers, and was built at the bulk's r²SCAN+rVV10 lattice constants. Its lowest two layers are held, as is the underside's ending of H on three dangling bonds in four and BF₃ on the fourth. The top's reconstruction and cover were chosen, and weren't tested against others. For this record DFT relaxed all but the 45 held atoms of the slab's 126 (Al₄₈B₃N₅₁H₁₅F₉), in a periodic cell of 10.75 by 10.75 Å at 120° (1.00 nm²) that is 25 Å high. Any DFT that went into making the slab beforehand, as for its lattice constants, was done in our DFT code, another plane-wave PAW code.", "dft": "Plane-wave PAW DFT in VASP 6.6.1, with a cutoff of 500 eV, a 2×2 mesh of k-points shifted from Γ by 0.5 and 0.5 of a step, Gaussian smearing of 0.02 eV and a dipole correction. Each gas is one molecule in a box, at the same cutoff. The PAW datasets are VASP's Al, B_GW, F_GW_new, H_GW and N_GW_new, whose projectors are applied in real space on slabs. Structures were converged on r²SCAN+rVV10's own forces, to 0.03 eV/Å unless a doubt says otherwise, by our optimiser, in which a learned potential only chooses the next point. Each energy is then a single point from a fresh start, with its total moment held at a whole number. Where a closed shell on a slab had orbitals that polarise easily, or a narrow gap, a start with opposed moments was tried too, and a triplet if that won, if the gap was narrow or, in r²SCAN+rVV10, if one atom had filled and empty levels close together. A molecule with a small gap was tried at other total moments. Other methods began from r²SCAN+rVV10's moments, and on a slab kept an open shell's total. The lowest state is given, and that search can miss a lower one. The values in HSE06-D3(BJ), rev-vdW-DF2 and RPBE are such single points on r²SCAN+rVV10's structures, and not those methods' own minima or saddles. RPBE has no dispersion term, so can put a state that dispersion binds, as it does a large adsorbed molecule, far too high. Short launches in RPBE start each run, seed its spins, and print the charges of r²SCAN+rVV10's orbitals, which they then hold still. Their energies and forces, of which VASP can warn, aren't used.", "search": "Paths were searched with the potential PET-MAD (PET-MAD-S 1.6, learned from r²SCAN without spin), with D3(BJ) added. From 1 choice of reacting atoms it relaxed 95 poses with the bonds half made, tried to climb from 1 of them to saddles, and drove the bonds from 10 other starts, and found 11 paths, repeats included. 2 of the lowest paths were then tried in DFT. The record gives one that runs downhill from the gas if there is one, and otherwise the lowest, preferring those without side reactions. Each saddle has a negative curvature in DFT, and was followed down on both sides. A lower path, or another reaction altogether, may exist.", "zero_point_terms": "They are harmonic, from the vibrations of 10 atoms at and around the reacting bonds, with all the others held. Each is for r²SCAN+rVV10's own states, and needn't suit a method whose value is between others. DFT's are from central differences of 0.03 Å, which soften the turning of an X–H, so that a free H₂'s or HF's reads up to about 200i cm⁻¹. "}, "known_errors": ["This sort of step missed our check against measurements. Against 6 measured barriers to the desorption of H₂ from Si, Ge and diamond, and of HCl and HBr from Ge, with zero-point terms added and the lowest of our mechanisms for each, r²SCAN+rVV10 was off by 0.33 eV on average (15% of their mean size), and too high in 4. On the same structures the error was 0.34 eV (15%) in HSE06-D3(BJ), 0.43 eV (19%) in rev-vdW-DF2, 0.49 eV (21%) in RPBE. Of 8 differences over 0.3 eV between those cases, r²SCAN+rVV10 had the right sign in 8, and was off by 0.63 eV (39%) on average. Most of the references rest on desorption peaks with an assumed prefactor, and are uncertain by about 15%. The largest misses, on diamond, are each for one mechanism. These checks, and any counts of repeated searches, are from calculations in our DFT code, another code. On our DFT code's structures for 81 cases, VASP's barriers and energies differed from that code's by a mean 0.016 eV in r²SCAN+rVV10 (1.4% of their mean size), by 0.009 eV or less in HSE06-D3(BJ) and RPBE (under 1%), and by 0.031 eV in rev-vdW-DF2 (3%). In the 38 quickest of 64 cases that were repeated whole, r²SCAN+rVV10's values differed by a median 0.013 eV (1%). But three of those searches ended with another path or site, and had values up to fourfold, or 1.5 eV, apart.", "In 94 random steps of this kind, a second search with two to four times the tries found a path more than 0.1 eV lower, or one with no barrier, in 6, where barriers averaged 1.0 eV. Six slower ones hadn't ended, and neither search can find a mechanism that wasn't among its routes.", "In our DFT code, a finer k-mesh moved barriers and reaction energies by under 0.01 eV on average (under 1%), and by 0.17 eV at most.", "Energies are electronic ones, extrapolated to no smearing, with no zero-point, thermal or entropy terms and no spin–orbit coupling. They hold for this slab and coverage, and the slab's size wasn't varied for this case."], "reacting_bonds": {"site_and_mechanism": "the two groups join and leave", "bonds_to_form": ["H125–H126"], "bonds_to_break": ["N119–H125", "Al3–H126"]}, "outcome": "One saddle was found on the path.", "values": [{"quantity": "barrier", "definition": "The energy of the saddle less that of the surface before the step.", "eV": {"r²SCAN+rVV10": 2.96, "HSE06-D3(BJ)": 3.02, "rev-vdW-DF2": 2.8, "RPBE": 2.81}, "agreement": "The slab's 3 methods with dispersion span 0.22 eV, or 7% of r²SCAN+rVV10's value.", "zero_point_term_to_add_eV": {"r²SCAN+rVV10": -0.13}}, {"quantity": "reverse barrier", "definition": "The energy of the saddle less that of the path's end.", "eV": {"r²SCAN+rVV10": 0.2, "HSE06-D3(BJ)": 0.21, "rev-vdW-DF2": 0.17, "RPBE": 0.21}, "agreement": "The slab's 3 methods with dispersion span 0.04 eV, or 20% of r²SCAN+rVV10's value.", "zero_point_term_to_add_eV": {"r²SCAN+rVV10": -0.01}}, {"quantity": "reaction energy", "definition": "The energy of the products apart less that of the surface before the step. It's negative where the step releases energy. The surface after is the lowest of 2 relaxed forms.", "eV": {"r²SCAN+rVV10": 2.95, "HSE06-D3(BJ)": 3.02, "rev-vdW-DF2": 2.78, "RPBE": 2.58}, "agreement": "The slab's 3 methods with dispersion agree on the sign, and span 0.24 eV, or 8% of r²SCAN+rVV10's value. RPBE, without dispersion, has the same sign as r²SCAN+rVV10.", "zero_point_term_to_add_eV": {"r²SCAN+rVV10": -0.2}}, {"quantity": "reaction energy before anything leaves", "definition": "The energy of the path's end less that of the surface before the step.", "eV": {"r²SCAN+rVV10": 2.76, "HSE06-D3(BJ)": 2.81, "rev-vdW-DF2": 2.62, "RPBE": 2.6}, "agreement": "The slab's 3 methods with dispersion agree on the sign, and span 0.19 eV, or 7% of r²SCAN+rVV10's value. RPBE, without dispersion, has the same sign as r²SCAN+rVV10.", "zero_point_term_to_add_eV": {"r²SCAN+rVV10": -0.12}}, {"quantity": "desorption energy of what leaves", "definition": "The energy of the products apart less that of the path's end. It includes the surface's relaxation afterwards, and no barrier to it was searched for.", "eV": {"r²SCAN+rVV10": 0.19, "HSE06-D3(BJ)": 0.21, "rev-vdW-DF2": 0.16, "RPBE": -0.02}, "agreement": "The slab's 3 methods with dispersion agree on the sign, and span 0.05 eV, or 26% of r²SCAN+rVV10's value.", "zero_point_term_to_add_eV": {"r²SCAN+rVV10": -0.08}}], "rate_constants": {"about": "log₁₀ of rates in s⁻¹ over one saddle at one site, by harmonic transition-state theory. Each takes its method's energies, and r²SCAN+rVV10's quantum vibrations of the atoms that the zero-point terms cover, with those under 50 cm⁻¹ raised to that. The spread is that of the methods with dispersion. It isn't the whole error, since tunnelling, other paths, anharmonic motion and the other atoms' entropy are left out. None is given where a barrier is too low for the theory, or from a molecule that the method binds by under 3kT. They haven't been checked against measurements, and aren't rates of growth or etching.", "tables": [{"of": "From the surface before the step over the saddle.", "rates": [{"celsius": 1100, "log10_per_second": {"r²SCAN+rVV10": 2.8, "HSE06-D3(BJ)": 2.6, "rev-vdW-DF2": 3.4, "RPBE": 3.4}, "spread_in_decades": 0.8}, {"celsius": 1350, "log10_per_second": {"r²SCAN+rVV10": 4.5, "HSE06-D3(BJ)": 4.3, "rev-vdW-DF2": 5.0, "RPBE": 4.9}, "spread_in_decades": 0.7}, {"celsius": 1600, "log10_per_second": {"r²SCAN+rVV10": 5.7, "HSE06-D3(BJ)": 5.5, "rev-vdW-DF2": 6.1, "RPBE": 6.1}, "spread_in_decades": 0.6}]}]}, "notes": ["HSE06-D3(BJ)'s exact exchange is on VASP's coarser grid (PRECFOCK = Fast). "], "states": {"about": "All of these are r²SCAN+rVV10's, unless a key names another method. An atom's number is its place in the cell, and a bonded neighbour is any atom within about 1.3 times the sum of the covalent radii, which at a saddle can be a mere contact. Energies count from the surface before the step, with any arriving gas far away. An imaginary wavenumber is from DFT's curvature along a direction that the optimiser's model gave, so its size is roughly a lower limit. Stiff vibrations are the harmonic ones above 1300 cm⁻¹, of the atoms around the reacting bonds alone. A slab's gap and edges are those of the whole thin slab at its k-points, surface states and underside included, so they aren't the material's own. Those points omit Γ, so they can overstate even the slab's gap, and serve only to compare states. Where a molecule has no bound empty level, its LUMO is a state of its box. The dipole is the whole cell's, and is positive where its positive end is on top. Bader's charges are from VASP's smooth valence density, in basins that critic2 found, and in tests lay up to 0.23 e from those of our DFT code (about 6% of Si's, and 10% of H's). ", "in_order": [{"state": "the surface before the step", "is": "a minimum", "energy_eV": 0.0, "lengths_Å": {"H125–H126": 3.66, "N119–H125": 1.01, "Al3–H126": 1.63}, "stiff_vibrations_per_cm": [1739, 3535], "bonded_neighbours_Å": {"Al3": "H126 1.63, N17 1.87, N15 1.87, N13 1.87", "N119": "H125 1.01, Al10 1.99, Al7 2.00, Al6 2.00", "H125": "N119 1.01", "H126": "Al3 1.63"}, "bader_charges_e": {"Al3": 2.37, "N119": -2.0, "H125": 0.45, "H126": -0.76}, "gap_eV": {"r²SCAN+rVV10": 4.34, "HSE06-D3(BJ)": 5.09}, "band_edges_from_the_vacuum_eV": {"r²SCAN+rVV10": {"highest_filled": -6.34, "lowest_empty": -1.99}, "HSE06-D3(BJ)": {"highest_filled": -6.88, "lowest_empty": -1.79}}, "dipole_e_Å": 1.1}, {"state": "the path's start", "is": "a minimum", "energy_eV": 0.0, "lengths_Å": {"H125–H126": 3.66, "N119–H125": 1.01, "Al3–H126": 1.63}}, {"state": "the saddle", "is": "a saddle", "energy_eV": 2.96, "lengths_Å": {"H125–H126": 0.89, "N119–H125": 1.73, "Al3–H126": 2.16}, "angles_deg": {"N119–H125–H126": 161, "Al3–H126–H125": 115}, "imaginary_wavenumber_per_cm": 495, "stiff_vibrations_per_cm": [2280], "bonded_neighbours_Å": {"Al3": "N17 1.79, N13 1.82, N15 1.82", "N119": "Al6 1.90, Al7 1.90, Al10 1.96", "H125": "H126 0.89", "H126": "H125 0.89"}, "bader_charges_e": {"Al3": 2.35, "N119": -2.12, "H125": 0.23, "H126": -0.39}, "gap_eV": {"r²SCAN+rVV10": 2.67, "HSE06-D3(BJ)": 3.43}, "dipole_e_Å": 0.88}, {"state": "the path's end", "is": "a minimum", "energy_eV": 2.76, "lengths_Å": {"H125–H126": 0.76, "N119–H125": 2.91, "Al3–H126": 2.45}, "stiff_vibrations_per_cm": [4138], "bonded_neighbours_Å": {"Al3": "N17 1.77, N15 1.79, N13 1.79", "N119": "Al7 1.88, Al6 1.88, Al10 1.89", "H125": "H126 0.76", "H126": "H125 0.76"}, "bader_charges_e": {"Al3": 2.37, "N119": -2.23, "H125": 0.05, "H126": -0.07}, "gap_eV": {"r²SCAN+rVV10": 2.53, "HSE06-D3(BJ)": 3.29}, "dipole_e_Å": 0.87}, {"state": "the surface after the step", "is": "a minimum", "bonded_neighbours_Å": {"Al3": "N17 1.77, N15 1.79, N13 1.79", "N119": "Al7 1.87, Al6 1.87, Al10 1.89"}, "bader_charges_e": {"Al3": 2.37, "N119": -2.23}, "gap_eV": {"r²SCAN+rVV10": 2.23, "HSE06-D3(BJ)": 3.01}, "band_edges_from_the_vacuum_eV": {"r²SCAN+rVV10": {"highest_filled": -4.95, "lowest_empty": -2.73}, "HSE06-D3(BJ)": {"highest_filled": -5.48, "lowest_empty": -2.48}}, "dipole_e_Å": 0.79}, {"state": "the leaving gas", "is": "a molecule of H₂", "lengths_Å": {"H125–H126": 0.74}, "stiff_vibrations_per_cm": [4377], "bonded_neighbours_Å": {"H125": "H126 0.74", "H126": "H125 0.74"}, "bader_charges_e": {"H125": -0.03, "H126": 0.03}, "homo_lumo_gap_eV": {"r²SCAN+rVV10": 10.86, "HSE06-D3(BJ)": 11.46}}]}, "structures": {"about": "Positions in Å of the reacting groups and the atoms that hold them, with the vacuum along +z. The slab is periodic in its plane, so two bonded atoms may be printed a cell apart. The minima and saddles are r²SCAN+rVV10's.", "the path's start": "Al3 0.90 1.55 16.02; Al6 3.49 3.27 16.14; Al7 1.09 4.66 16.14; Al10 3.49 6.05 16.14; N13 1.78 0.03 15.38; N15 -0.86 1.56 15.38; N17 1.77 3.07 15.39; N119 2.69 4.66 17.33; H125 2.69 4.66 18.34; H126 0.89 1.55 17.65", "the saddle": "Al3 0.92 1.60 15.78; Al6 3.48 3.29 16.14; Al7 1.11 4.66 16.14; Al10 3.44 5.95 16.25; N13 1.77 0.03 15.41; N15 -0.86 1.55 15.41; N17 1.78 3.08 15.29; N119 2.61 4.52 17.30; H125 1.78 3.09 17.80; H126 1.34 2.32 17.77", "the path's end": "Al3 0.90 1.56 15.58; Al6 3.48 3.33 16.21; Al7 1.14 4.68 16.21; Al10 3.45 5.97 16.24; N13 1.79 0.01 15.38; N15 -0.88 1.55 15.38; N17 1.78 3.08 15.35; N119 2.67 4.62 17.31; H125 1.25 2.17 17.98; H126 0.87 1.51 18.03"}, "run_times": ["relaxations with the learned potential PET-MAD and D3(BJ) (126 atoms): 54 s on 8 vCPUs (AMD EPYC).", "search for the step's paths with the learned potential PET-MAD and D3(BJ) (126 atoms): 2,343 s on 16 vCPUs (AMD EPYC).", "r²SCAN+rVV10 relaxation in VASP, with the learned potential PET-MAD choosing the steps, 3 runs (124 to 126 atoms): 439 to 1,101 s each on 32 vCPUs (AMD EPYC, Intel Xeon).", "r²SCAN+rVV10 single point in VASP, after a rough start in RPBE, 7 runs (124 to 126 atoms): 269 to 2,461 s each on 32 vCPUs (AMD EPYC, Intel Xeon).", "r²SCAN+rVV10 search for saddles and their ends in VASP, with the learned potential PET-MAD choosing the steps (126 atoms): 12,498 s on 32 vCPUs (Intel Xeon).", "r²SCAN+rVV10 relaxation of a molecule in VASP, with the learned potential PET-MAD choosing the steps (2 atoms): 54 s on 8 vCPUs (Intel Xeon).", "r²SCAN+rVV10 single point of a molecule in VASP, after a rough start in RPBE (2 atoms): 85 s on 8 vCPUs (Intel Xeon).", "rev-vdW-DF2 single point of a molecule in VASP, after a rough start in RPBE (2 atoms): 31 s on 8 vCPUs (AMD EPYC).", "RPBE single point of a molecule in VASP, after a rough start in RPBE (2 atoms): 18 s on 8 vCPUs (AMD EPYC).", "HSE06-D3(BJ) single point of a molecule in VASP, after a rough start in RPBE (2 atoms): 20 s on 8 vCPUs (Intel Xeon).", "rev-vdW-DF2 single point in VASP, after a rough start in RPBE, 4 runs (124 to 126 atoms): 322 to 997 s each on 16 vCPUs (AMD EPYC).", "RPBE single point in VASP, after a rough start in RPBE, 4 runs (124 to 126 atoms): 381 to 751 s each on 16 vCPUs (AMD EPYC, Intel Xeon).", "HSE06-D3(BJ) single point in VASP, after a rough start in RPBE, 4 runs (124 to 126 atoms): 1,414 to 2,075 s each on 32 vCPUs (AMD EPYC, Intel Xeon).", "r²SCAN+rVV10 force constants by finite differences in VASP, 4 runs (124 to 126 atoms): 4,143 to 8,676 s each on 32 vCPUs (AMD EPYC, Intel Xeon).", "r²SCAN+rVV10 force constants by finite differences in VASP (2 atoms): 223 s on 8 vCPUs (Intel Xeon)."]}